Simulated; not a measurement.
{"film": "amorphous In–Ga–Zn oxide (In:Ga:Zn = 1:3:2)", "defect": "one added H", "method": "Plane-wave PAW DFT in VASP 6.6.1, with the potentials In_d, Ga_d_GW, Zn, O and H, at 450 eV, in a periodic amorphous cell of about 72 metal atoms, made self-consistent at the one k-point (¼, ¼, ¼). Each run begins with a rough one in PBEsol, which in a charged cell gives a BRMIX warning, as it starts from neutral atoms. Every run is a single point at a structure that r²SCAN relaxed in our DFT code, in a cell that a learned potential had quenched. A defect's structure is a minimum from a search about one site. It needn't be the lowest there, nor its charge the stable one. The cell has one defect for about 100 O, and a uniform background cancels any charge. Its O are matched to the perfect film's by the least movement, which also names any vacant site, and a distance from the defect is from the nearest of that site and its H. The O K edge is the absorption of X-rays by one O's 1s electron, in the dipole approximation, as the mean of three polarisations. The cell is made self-consistent, without spin, with a whole 1s electron or half of one taken from that O and from the cell, in the meta-GGA r²SCAN or LAK. With that density held, the empty levels are found at four special k-points. A line's energy is its level, plus the cost in total energy of the whole hole in the same functional, plus one constant for each method, which puts crystalline ZnO's highest peak at 537.6 eV, the median of seven published spectra, which span 1.1 eV. Lines are Gaussians, 1 eV wide at half height, and there are no vibrations or excitations of a second electron. Everything is for 528 to 548 eV. The edge is where the cross-section first reaches 0.25 Mb, the mean energy is weighted by it, and a peak is a maximum that stands out by 3% of the highest. An initial-state shift is the depth of r²SCAN's 1s level with no hole, less the mean in the perfect cell. For that, the levels of the half of the atoms that lie furthest from the defect are aligned with the perfect cell's. The O is the hydroxyl's, or at a vacancy the one within 4 Å whose level the vacancy changes most, up or down. It's compared with the O at the same site of the perfect film. A film's spectrum would be the mean over all its O. The initial-state shifts aren't corrected for the charged defect's periodic images or background. In, Ga and Zn count as bonded to O within 2.65, 2.35 and 2.5 Å, and to H within 2.45, 2.2 and 2.25, and H to O within 1.3.", "film's_making": "The film is modelled by 8 cubic, periodic and stoichiometric cells of 168 atoms, with no surface and no hydrogen of their own. A learned potential cooled each from a melt, at 10 K/ps from 1,900 to 700 K, at no pressure. r²SCAN relaxed the cells to zero pressure, though a cube keeps a shear stress of about 1 GPa, and aged them: it put a vacancy (neutral, and +2) or a proton at each O, or a hydride beside each metal atom, relaxed, undid that and relaxed again, and kept any form that was over 0.04 eV lower with no O–O or metal–metal bond. A wider search can still find lower ones. A sputtered or ALD film isn't made so, and its structure may differ.", "known_errors": "At three sites in r²SCAN with a whole hole, a 3×3×3 mesh in place of the four k-points changed the cross-section by 1% on average, and moved the edge and peaks by at most 0.1 eV, though a faint peak can come or go. No larger cell was tried, and no second code has repeated a spectrum.", "lab_check": "Six measured peaks of crystalline β-Ga₂O₃, In₂O₃ and Mg(OH)₂ were compared with our nearest ones. On the scale that we had fixed beforehand, from the highest peaks of ZnO and MgO, r²SCAN's with a whole hole were 1.0 eV off on average, or 30% of the peaks' spacing, which misses our bar of 15%. That matched different peaks of MgO, so after seeing the spectra we set the scale here on ZnO alone. On it the miss is 0.5 eV (15%) with a whole hole in either functional, which is no fresh test. Half a hole does as well on the oxides, but gives no separate first peak in the hydroxide. The heights weren't checked, and we found no measured spectrum of a film like these or of a defect.", "series": "O K edges: added H atoms in amorphous In–Ga–Zn oxide (In:Ga:Zn = 1:3:2)", "cell": {"name": "cell 1, site 87", "atoms_with_no_defect": "In12 Ga36 Zn24 O96", "side_Å": 12.82, "film's_density_g/cm³": 5.48}, "charge": "+1", "hydrogen_is": "a hydroxyl", "atoms_within_4_Å_of_the_defect_or_described_below,_by_their_numbers_in_this_cell,_xyz_in_Å": "H 168: 0.00 0.00 0.00; O 135: 0.63 -0.28 -0.69; O 119: -1.20 0.83 1.46; Zn 53: -1.90 -1.23 0.64; Zn 64: 0.66 -2.30 -0.81; Ga 16: 0.07 0.84 -2.43; O 118: -1.56 1.40 -1.60; Zn 60: -1.11 2.41 0.02; In 8: 2.37 1.16 -0.37; Ga 37: 0.42 1.43 2.32; O 123: -1.32 -2.30 -0.84; O 117: 2.10 0.79 1.68; O 87: 0.98 2.28 -1.41; O 167: 0.38 3.02 1.23; O 100: 0.60 -0.23 3.49; O 74: -1.57 -2.54 2.04; O 140: 1.79 0.35 -3.13; O 157: -0.84 -0.47 -3.54; O 164: -3.62 -0.34 0.92; O 141: 3.74 -0.28 -0.76; Ga 34: -2.92 0.69 2.44; O 162: 1.67 -2.59 -2.39; In 6: -2.25 -1.78 -2.72; Ga 38: 2.42 -0.77 3.05", "about_this_form": ["A wider search in r²SCAN has since found a lower form at this site and charge."], "O": "atom 135", "is": "a hydroxyl's O", "neighbours_(and_how_many_O_each_metal_has)": "Zn at 2.02 Å (4 O), Ga at 2.14 Å (6 O), In at 2.28 Å (5 O); H at 0.972 Å", "from_the_defect_Å": 0.97, "in_the_perfect_film": "Zn at 1.96 Å (4 O), Ga at 1.98 Å (6 O), In at 2.19 Å (5 O), Zn at 2.28 Å (5 O)", "moved_from_there_Å": 0.23, "initial-state_shift_in_r²SCAN_eV": 0.89, "of_which_the_change_from_the_perfect_film_eV": 1.42, "absorption_in_the_perfect_film": {"cross-section_in_Mb_at_every_0.5_eV_from_528_eV": {"r²SCAN, whole hole": "0.00 0.00 0.00 0.00 0.00 0.01 0.05 0.13 0.26 0.48 0.69 0.78 0.96 1.19 1.17 0.90 0.66 0.61 0.66 0.72 0.74 0.69 0.67 0.68 0.70 0.65 0.53 0.46 0.40 0.37 0.39 0.40 0.39 0.36 0.34 0.33 0.31 0.31 0.33 0.34 0.36", "r²SCAN, half a hole": "0.00 0.00 0.00 0.00 0.01 0.04 0.09 0.16 0.30 0.48 0.59 0.68 0.87 1.12 1.28 1.07 0.80 0.71 0.78 0.93 0.92 0.84 0.85 0.89 0.88 0.81 0.72 0.62 0.52 0.49 0.49 0.50 0.47 0.43 0.41 0.37 0.36 0.37 0.39 0.41 0.43", "LAK, whole hole": "0.00 0.00 0.00 0.00 0.00 0.02 0.07 0.15 0.29 0.52 0.69 0.79 0.97 1.13 1.09 0.84 0.63 0.58 0.62 0.69 0.70 0.65 0.63 0.66 0.68 0.63 0.53 0.46 0.40 0.37 0.39 0.40 0.39 0.35 0.33 0.32 0.29 0.30 0.33 0.34 0.36"}, "peaks_in_eV_(and_Mb)": {"r²SCAN, whole hole": "534.7 (1.22), 537.8 (0.75), 539.9 (0.71)", "r²SCAN, half a hole": "535.0 (1.28), 537.7 (0.95), 539.7 (0.89)", "LAK, whole hole": "534.6 (1.15), 537.8 (0.70), 540.0 (0.68), 543.7 (0.40)"}, "edge_eV": {"r²SCAN, whole hole": 531.98, "r²SCAN, half a hole": 531.86, "LAK, whole hole": 531.87}, "mean_energy_eV": {"r²SCAN, whole hole": 538.48, "r²SCAN, half a hole": 538.76, "LAK, whole hole": 538.45}}, "absorption_with_the_defect": {"cross-section_in_Mb_at_every_0.5_eV_from_528_eV": {"r²SCAN, whole hole": "0.00 0.00 0.00 0.00 0.00 0.00 0.00 0.00 0.02 0.08 0.20 0.34 0.53 0.74 0.92 0.98 1.05 1.19 1.26 1.03 0.73 0.62 0.69 0.84 0.95 0.86 0.68 0.62 0.62 0.57 0.53 0.55 0.57 0.49 0.44 0.41 0.36 0.30 0.25 0.25 0.27", "r²SCAN, half a hole": "0.00 0.00 0.00 0.00 0.00 0.00 0.00 0.00 0.02 0.05 0.12 0.22 0.37 0.55 0.65 0.70 0.79 1.02 1.25 1.14 0.87 0.74 0.79 0.99 1.18 1.11 0.93 0.86 0.85 0.76 0.71 0.79 0.76 0.66 0.61 0.54 0.44 0.35 0.31 0.31 0.33", "LAK, whole hole": "0.00 0.00 0.00 0.00 0.00 0.00 0.00 0.00 0.02 0.10 0.22 0.35 0.52 0.72 0.91 0.99 1.03 1.13 1.23 1.07 0.75 0.60 0.65 0.80 0.91 0.85 0.67 0.59 0.60 0.56 0.53 0.53 0.56 0.51 0.44 0.41 0.37 0.30 0.24 0.24 0.26"}, "peaks_in_eV_(and_Mb)": {"r²SCAN, whole hole": "536.9 (1.27), 540.0 (0.95), 543.8 (0.57)", "r²SCAN, half a hole": "537.1 (1.26), 540.1 (1.19), 543.6 (0.80)", "LAK, whole hole": "537.0 (1.23), 540.1 (0.91), 544.0 (0.56)"}, "edge_eV": {"r²SCAN, whole hole": 533.21, "r²SCAN, half a hole": 533.62, "LAK, whole hole": 533.12}, "mean_energy_eV": {"r²SCAN, whole hole": 539.35, "r²SCAN, half a hole": 540.09, "LAK, whole hole": 539.34}}, "change_from_the_perfect_film_eV": {"edge": {"r²SCAN, whole hole": 1.23, "r²SCAN, half a hole": 1.76, "LAK, whole hole": 1.25}, "mean energy": {"r²SCAN, whole hole": 0.87, "r²SCAN, half a hole": 1.33, "LAK, whole hole": 0.9}}, "run_times": ["r²SCAN ground state, with core levels and field gradients, in VASP, 2 runs (168 to 169 atoms): 708 to 764 s each on 16 vCPUs (AMD EPYC).", "r²SCAN single point with a core hole, and its absorption at that density, in VASP, 2 runs (168 to 169 atoms): 1,751 to 2,207 s each on 16 vCPUs (AMD EPYC, Intel Xeon).", "r²SCAN single point with half a core hole, and its absorption at that density, in VASP, 2 runs (168 to 169 atoms): 1,747 to 2,123 s each on 16 vCPUs (AMD EPYC, Intel Xeon).", "LAK single point with a core hole, and its absorption at that density, in VASP, 2 runs (168 to 169 atoms): 1,389 to 2,453 s each on 16 vCPUs (Intel Xeon).", "LAK ground state, with core levels and field gradients, in VASP, 2 runs (168 to 169 atoms): 808 to 886 s each on 16 vCPUs (AMD EPYC, Intel Xeon)."]}